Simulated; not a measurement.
{"formula": "PbCdGe2Cl8", "space_group": "P-1", "property": "electric field gradients and quadrupole couplings", "method": {"name": "r²SCAN+rVV10", "program": "dft", "known_error": "In our tests on 74 crystals, 83 quadrupole couplings of various elements lay typically 10% from the measured ones, and within 25% four times in five, though small ones can be far off."}, "notes": ["The gradients are for atoms at rest. Vzz is the tensor's principal value of largest size. A coupling is the size of eQVzz/h, for the isotope's tabulated quadrupole moment Q (Stone, IAEA, INDC(NDS)-0833, 2021). A site's number counts its element's sites in the structure's order.", "Spin–orbit coupling is left out, which can move the gradients at and beside Pb. In our tests it moved some heavy elements' by next to nothing, and Bi's in Bi₂Se₃ by over half.", "We haven't compared a gradient at Pb with measurement, so the known error doesn't cover it.", "The remaining notes are on the crystal's structure and ground state.", "Without spin–orbit coupling, the gap in r²SCAN+rVV10 of a halide of Tl or Pb is typically about 10% too narrow.", "With spin–orbit coupling a gap in r²SCAN+rVV10 is usually too narrow, so it needn't be nearer the real one than the gap without."], "caution": "Some of these results are doubtful; see the notes after them.", "structure": {"cell": {"a": 5.946, "b": 6.667, "c": 8.336, "alpha": 89.13, "beta": 90.58, "gamma": 88.18}, "sites": [["Pb", "1a", 0, 0, 0], ["Cd", "1b", 0, 0, 0.5], ["Ge", "2i", 0.4841, 0.4537, 0.2616], ["Cl", "2i", 0.2122, 0.8163, 0.278], ["Cl", "2i", 0.2425, 0.3313, 0.4598], ["Cl", "2i", 0.287, 0.8794, 0.7356], ["Cl", "2i", 0.2615, 0.3544, 0.0403]], "relaxed_in": "r²SCAN+rVV10", "starting_structure": "a calculated one from the Alexandria database"}, "values": {"sites": {"Pb": {"Vzz_1e21_V_per_m2": -12.0, "asymmetry": 0.47}, "Cd": {"Vzz_1e21_V_per_m2": -6.98, "asymmetry": 0.19}, "Ge": {"Vzz_1e21_V_per_m2": -7.52, "asymmetry": 0.88, "isotope": "73Ge", "quadrupole_coupling_size_MHz": 35.7, "highest_NQR_line_MHz": 5.55}, "Cl1": {"Vzz_1e21_V_per_m2": -10.1, "asymmetry": 0.66, "Vzz_axis": "at 87° to its shortest bond (to Cd)", "isotope": "35Cl", "quadrupole_coupling_size_MHz": 20.0, "highest_NQR_line_MHz": 10.7}, "Cl2": {"Vzz_1e21_V_per_m2": 14.7, "asymmetry": 0.47, "Vzz_axis": "towards a neighbouring Ge", "isotope": "35Cl", "quadrupole_coupling_size_MHz": 29.1, "highest_NQR_line_MHz": 15.1}, "Cl3": {"Vzz_1e21_V_per_m2": -9.3, "asymmetry": 0.79, "Vzz_axis": "at 80° to its shortest bond (to Ge)", "isotope": "35Cl", "quadrupole_coupling_size_MHz": 18.4, "highest_NQR_line_MHz": 10.1}, "Cl4": {"Vzz_1e21_V_per_m2": 13.0, "asymmetry": 0.42, "Vzz_axis": "towards a neighbouring Ge", "isotope": "35Cl", "quadrupole_coupling_size_MHz": 25.6, "highest_NQR_line_MHz": 13.2}}}, "ground_state": {"method": "r²SCAN+rVV10", "program": "dft", "energy_above_hull_meV_per_atom": 57, "magnetic_order": "none"}, "notes_on_the_results": {"notes": ["By Löwdin's projections, Cl1's p orbital along the axis of Vzz holds 1.96 electrons, and the two across it 1.79 each on average; Cl2's p orbital along the axis of Vzz holds 1.64 electrons, and the two across it 1.90 each on average; Cl4's p orbital along the axis of Vzz holds 1.62 electrons, and the two across it 1.89 each on average. These counts move charge from anions to cations, so they compare only between sites with like neighbours, and to about 0.03 electron. In our tests such counts followed large changes of a gradient, but not always those of about 10%.", "Where the asymmetry is near 1, Vzz's sign and axis say little."]}, "run_times": {"this_property": ["r²SCAN+rVV10 single point with electric field gradients (12 atoms, 120 k-points): 13 s on 16 vCPUs (Intel Xeon).", "r²SCAN+rVV10 single point (12 atoms, 120 k-points): 15 s on 16 vCPUs (Intel Xeon).", "Together these used 7.5 vCPU-minutes."]}}